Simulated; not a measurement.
{"material": "A free film of monoclinic (P2₁/c) Hf0.5Zr0.5O2 with (100) faces, 6 layers of cations thick, at +3% biaxial strain, bare", "series": ["A free film of monoclinic (P2₁/c) Hf0.5Zr0.5O2 with (100) faces, 6 layers of cations thick, bare. What changes is the strain.", "A free film of Hf0.5Zr0.5O2 with faces that come from the fluorite cube's {100}, 6 layers of cations thick, at +3% biaxial strain, bare. What changes is the phase and its face.", "A free film of a compound in the phase monoclinic (P2₁/c) with (100) faces, 6 layers of cations thick, at +3% biaxial strain, bare. What changes is the compound."], "method": "Plane-wave PAW DFT in VASP 6.6.1, with static nuclei and a 600 eV cutoff, on a neutral periodic film of Hf6Zr6O24 with 14 Å of vacuum and a dipole correction. It was cut from the crystal's r²SCAN+rVV10 structure (indexed on a cell of 5.107, 5.209 and 5.268 Å at 90.0°, 99.2° and 90.0°), with a face of 5.365 × 5.427 Å at 90.0°. Hf and Zr fill alternate planes, which cross the film. Energies are on a 2×2 k-mesh that is shifted off Γ. Levels are on a 2×2 one with Γ, which can miss a band's edge, and so are HSE06's energies, as differences from r²SCAN+rVV10's. One-shot HSE06 is HSE06's energy and levels on r²SCAN+rVV10's orbitals, without self-consistency. There is no vibrational energy, substrate or electrode. The learned potential PET-MAD, with an electrostatic term of ours, relaxed 187 arrangements of a face on 1 cut between the layers of cations, with the inside held, and then 10 whole films. It also relaxed 4 starts made from the forms that like films take at another thickness or strain, in a smaller cell or in a like compound, or from its own with Hf and Zr exchanged. With steps from PET-MAD, r²SCAN+rVV10 relaxed 1 structure. No larger cell was searched, and no other phase unless this film or a like one fell into it. Every atom was free, with no symmetry. The other functionals' values are single points on that structure and on its crystal's. By our own marks, a film keeps its phase if at most a twentieth of its middle layers' bonds break, as few are new, and as vectors they lie within 0.42 Å of the crystal's on average. A bond that moves by over 1.2 Å counts as broken.", "known_errors": ["r²SCAN+rVV10's bare surface energies, as means over Wulff shapes, against 17 measured on oxides, nearly all by calorimetry on powders: 28% off on average (our mark is 25%), and 7 are too large in size; the changes between them are 79% off (mark 50%), and 37 of 49 go the right way. This missed our marks. The measurements disagree too: monoclinic ZrO2 has 3.45 J/m² by its heat of solution (Radha et al., 2009), and 1.93 by that of adsorbing water (Drazin and Castro, 2015).", "r²SCAN+rVV10's shifts of the outer atoms, against 18 from diffraction on TiO2, Al2O3, MgO and ZnO: 64% off on average (our mark is 40%), and 12 are too large in size; 16 of 18 have the right sign. This missed our marks.", "The crystals' ionisation energies in HSE06, one-shot or self-consistent, against 9 from photoemission on oxides and GaN: 7% off on average (our mark is 10%), and 3 are too large in size; the changes between them are 71% off (mark 50%), and 24 of 27 go the right way. This missed our marks.", "A search with twice the effort, from another seed, found a lower form, by over 0.02 J/m², in 0 of 40 bare films that keep their phase. The largest gain was 0.00 J/m², or 0% of their mean surface energy.", "The records give the forms so found, but a film with no such start may have missed as much.", "In PBEsol, Quantum ESPRESSO's energies for each area differ from VASP's by 1.1% on average, in 82 of our bare films.", "On average over the 306 of our bare Hf0.5Zr0.5O2 films that had both, one-shot HSE06 differs from self-consistent HSE06 by 0.2% in the energy for each area, +0.05 eV (+0.6%) in the ionisation energy and +0.13 eV (+2.4%) in the gap."], "thickness_at_the_crystal's_density_nm": 1.48, "r²SCAN+rVV10_phase": "Of the 40 bonds that its middle has as cut, it has broken 0, and it has made 0 new. As vectors they lie 0.03 Å from the crystal's. The coordination there is 6.6. So it keeps its phase.", "energies": {"about": "The film's energy over that of its crystal under the same strain, for the area of its two faces, so it's their mean.", "surface_energy_J_per_m2": {"r²SCAN+rVV10": 1.936, "r²SCAN": 1.718, "PBEsol": 1.584, "LDA": 1.791, "one-shot HSE06": 1.601, "HSE06": 1.598, "spread_as_percent_of_the_main_value": 18}, "the_compound's_usual_phase": "monoclinic (P2₁/c)", "the_film's_energy_over_that_phase's_crystal_meV_per_cation": {"r²SCAN+rVV10": 660.7, "r²SCAN": 583.2, "PBEsol": 553.7, "LDA": 654.2, "one-shot HSE06": 561.7, "HSE06": 560.6}, "its_own_crystal's_part_of_that_meV_per_cation": {"r²SCAN+rVV10": 74.4, "r²SCAN": 62.8, "PBEsol": 73.9, "LDA": 111.8, "one-shot HSE06": 76.8, "HSE06": 76.6}}, "r²SCAN+rVV10_stress": {"about": "The film's stress beyond its crystal's, as the mean of its two faces. It's positive where a face would shrink, and x is along the cell's first axis.", "surface_stress_N_per_m": {"xx": -0.66, "yy": -0.13, "xy": 0.0}, "the_crystal's_own_GPa": {"xx": 12.17, "yy": 9.97, "xy": -0.01}}, "levels_eV": {"the_top's_vacuum_over_the_bottom's": {"r²SCAN+rVV10": 0.0, "r²SCAN": 0.0, "PBEsol": 0.0, "LDA": 0.0, "HSE06": 0.0}, "about_the_edges": "Against the vacuum beside each face. The film's own edges are its last filled and first empty levels, wherever in the film they lie. The crystal's edges are those of the bulk, placed by the mean potential at the middle layers' cations, so they leave out surface states and confinement.", "the_film's_own_edges": {"r²SCAN+rVV10": {"top": {"ionisation_energy": 7.58, "electron_affinity": 3.68}, "bottom": {"ionisation_energy": 7.58, "electron_affinity": 3.68}, "gap": 3.89}, "one-shot HSE06": {"top": {"ionisation_energy": 8.31, "electron_affinity": 3.24}, "bottom": {"ionisation_energy": 8.31, "electron_affinity": 3.24}, "gap": 5.07}, "HSE06": {"top": {"ionisation_energy": 8.29, "electron_affinity": 3.35}, "bottom": {"ionisation_energy": 8.29, "electron_affinity": 3.35}, "gap": 4.94}}, "the_crystal's_edges": {"r²SCAN+rVV10": {"top": {"ionisation_energy": 7.82, "electron_affinity": 3.74}, "bottom": {"ionisation_energy": 7.82, "electron_affinity": 3.74}, "gap": 4.08}, "one-shot HSE06": {"top": {"ionisation_energy": 8.55, "electron_affinity": 3.29}, "bottom": {"ionisation_energy": 8.54, "electron_affinity": 3.29}, "gap": 5.26}, "HSE06": {"top": {"ionisation_energy": 8.56, "electron_affinity": 3.39}, "bottom": {"ionisation_energy": 8.56, "electron_affinity": 3.39}, "gap": 5.17}}}, "r²SCAN+rVV10_structure": {"about": "Coordinations are Hoppe's effective ones, with their weighted bond lengths. An anion's charge is Bader's, with its hydrogens'. A face's anions are those down to 1.2 Å under its outer layer of cations.", "space_group_within_0.05_A": "P2_1", "its_cut_leaves_two_like_faces": true, "the_crystal": {"coordination": 6.6, "bond_A": 2.151, "bader_charge_e": 2.66, "anions": ["4 O on 3 cations at 2.10 Å, -1.30 e", "4 O on 4 cations at 2.23 Å, -1.36 e"]}, "layers_of_cations_from_the_top": {"coordination": [4.9, 6.5, 6.6, 6.6, 6.5, 4.9], "bond_A": [2.079, 2.146, 2.151, 2.151, 2.146, 2.08], "bader_charge_e": [2.57, 2.65, 2.66, 2.66, 2.65, 2.57]}, "spacings_between_them_A": [2.136, 2.746, 2.18, 2.746, 2.136], "their_changes_from_the_crystal's_percent": [-2.3, 0.2, -0.3, 0.2, -2.3], "each_face's_anions_and_any_foreign_ones_inside": {"top": ["2 O on 2 cations at 1.98 Å, -1.21 e", "2 O on 4 cations at 2.28 Å, -1.38 e"], "bottom": ["2 O on 2 cations at 1.98 Å, -1.21 e", "2 O on 4 cations at 2.28 Å, -1.38 e"]}, "cell_A": [[5.365, 0.0, 0.0], [0.0, 5.427, 0.0], [0.0, 0.0, 28.0]], "fractional_positions": {"O": "0.7952 0.0840 0.7501; 0.6849 0.5826 0.7498; 0.2356 0.5524 0.6878; 0.2620 0.0594 0.6878; 0.7381 0.0143 0.6626; 0.7586 0.5100 0.6626; 0.1588 0.9464 0.6011; 0.3306 0.4438 0.6004; 0.8340 0.2757 0.5754; 0.6548 0.7736 0.5747; 0.2596 0.2047 0.5097; 0.2363 0.7001 0.5097; 0.7364 0.1660 0.4903; 0.7595 0.6614 0.4903; 0.1546 0.0926 0.4253; 0.3338 0.5906 0.4246; 0.8307 0.4227 0.3996; 0.6588 0.9200 0.3990; 0.2584 0.3562 0.3374; 0.2380 0.8520 0.3374; 0.7618 0.8072 0.3122; 0.7354 0.3141 0.3122; 0.1844 0.2835 0.2502; 0.2949 0.7822 0.2499", "Zr": "0.9171 0.7885 0.7150; 0.4412 0.7787 0.6370; 0.9464 0.9384 0.5390; 0.4464 0.9277 0.4610; 0.9411 0.0878 0.3630; 0.4168 0.0777 0.2850", "Hf": "0.5703 0.2884 0.7116; 0.0513 0.2783 0.6370; 0.5469 0.4388 0.5389; 0.0469 0.4273 0.4611; 0.5512 0.5881 0.3630; 0.0700 0.5778 0.2884"}}, "run_times": ["a crystal's r²SCAN+rVV10 relaxation in VASP, with steps from PET-MAD, 2 runs (12 atoms): 255 to 346 s each on 16 vCPUs (AMD EPYC, Intel Xeon).", "a search of the faces with the learned potential PET-MAD, 2 runs (36 atoms): 98 to 109 s each on 16 vCPUs (AMD EPYC, Intel Xeon).", "a film's r²SCAN+rVV10 relaxation in VASP, with steps from PET-MAD (36 atoms): 675 s on 16 vCPUs (Intel Xeon).", "relaxations with the learned potential PET-MAD (36 atoms): 18 s on 8 vCPUs (AMD EPYC).", "a film's single points in VASP, in r²SCAN+rVV10, r²SCAN, PBEsol and the LDA, with Bader's charges by critic2 (36 atoms): 752 s on 16 vCPUs (Intel Xeon).", "a film's one-shot HSE06 single point in VASP, after one in r²SCAN+rVV10 (36 atoms): 341 s on 16 vCPUs (AMD EPYC).", "a film's HSE06 single point in VASP, after one in r²SCAN+rVV10 (36 atoms): 2,488 s on 32 vCPUs (AMD EPYC).", "a crystal's single points in VASP, in r²SCAN+rVV10, r²SCAN, PBEsol and the LDA, with Bader's charges by critic2, 2 runs (12 atoms): 187 to 189 s each on 8 vCPUs (AMD EPYC).", "a crystal's one-shot HSE06 single point in VASP, after one in r²SCAN+rVV10, 3 runs (12 atoms): 116 to 210 s each on 8 vCPUs (AMD EPYC).", "a crystal's HSE06 single point in VASP, after one in r²SCAN+rVV10, 2 runs (12 atoms): 523 to 563 s each on 16 vCPUs (Intel Xeon).", "a crystal's single points in VASP, in r²SCAN+rVV10, r²SCAN, PBEsol and the LDA, with Bader's charges by critic2 (12 atoms): 322 s on 16 vCPUs (AMD EPYC).", "a crystal's HSE06 single point in VASP, after one in r²SCAN+rVV10 (12 atoms): 929 s on 32 vCPUs (AMD EPYC)."]}